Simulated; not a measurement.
{"formula": "BaCrN2", "space_group": "Cmce", "property": "magnetic ground state among collinear orders", "method": {"name": "r²SCAN", "program": "dft", "known_error": "On metals of V to Ni other than oxides and halides in our tests, it told rightly whether a magnet has a net moment or is an antiferromagnet in 82 of 96, made strong magnets' net moments 14% too large on average, and gave moments to 13 of 22 that have no magnetic order. Its competing phases and elements may have used any of our builds. Put on one zero, their energies agreed within 0.13 meV per atom in nine of ten, but about one magnetic run in fifty ended in another state."}, "notes": ["The moments are spins alone, and a site's is that within a sphere whose radius is about 0.4 of its atom's shortest bond.", "A label such as N1 counts that element's sites, in the structure's order.", "Plain r²SCAN's moments in the antiferromagnetic metals that we tested were about right where the measured ones are large, but 1 to 2 μB too high where those are about 2 μB or less. Plain r²SCAN also gives moments, small or large, to many metals that have no magnetic order."], "caution": "Some of these results are doubtful; see the notes after them.", "values": {"magnetic_order": "antiferromagnetic", "kind_of_order_is_decided_in_this_method": true, "net_moment_μB_per_formula_unit": 0.0, "site_moments_μB": {"Cr": [1.03, -1.03], "N1": [0.12, -0.12]}, "list_of_orders": [{"order": "the ground state's order (spins opposed in all of the Cr–Cr pairs at 2.46 Å, none at 3.39 Å, 1/3 at 5.79 Å and none at 5.81 Å)", "energy_meV_per_magnetic_atom": -89}, {"order": "spins opposed in all of the Cr–Cr pairs at 2.46 Å, none at 3.39 Å, all at 5.79 Å and none at 5.81 Å", "energy_meV_per_magnetic_atom": -88}, {"order": "parallel spins (0.8 μB on Cr)", "energy_meV_per_magnetic_atom": 0}, {"order": "spins opposed in none of the Cr–Cr pairs at 2.46 Å, none at 3.39 Å, 2/3 at 5.79 Å and none at 5.81 Å", "energy_meV_per_magnetic_atom": 1.7}, {"order": "spins opposed in all of the Cr–Cr pairs at 2.46 Å, all at 3.39 Å, all at 5.79 Å and none at 5.81 Å (0.7 μB on Cr)", "energy_meV_per_magnetic_atom": 12.8}]}, "structure": {"cell": {"a": 5.81, "b": 11.467, "c": 7.795}, "sites": [["Ba", "8f", 0, 0.1619, 0.067], ["Cr", "8f", 0, 0.0525, 0.6374], ["N", "8e", 0.25, 0.4007, 0.25], ["N", "8f", 0, 0.107, 0.4127]], "relaxed_in": "r²SCAN", "starting_structure": "a calculated one from the Materials Project"}, "ground_state": {"method": "r²SCAN", "program": "dft", "energy_above_hull_meV_per_atom": 29}, "notes_on_the_results": {"notes": ["By their coarse meshes of k-points, the list's energies can be several meV off.", "Spins are opposed in all of the Cr–Cr pairs at 2.46 Å and in none at 3.39 Å. The spins form (010) layers 1.2 to 4.5 Å apart, two up and two down. The pairs that N bridges at over 140° are Cr–N–Cr at 3.39 Å (145°), all parallel.", "This is the lowest state found from 24 collinear starts. The list's distances and energies, per Cr, are from rougher runs with fewer k-points, on one structure close to the final one. With the two compared states relaxed and with the full k-points, this state lies 80 meV per Cr below parallel spins.", "The ground state's bands, in r²SCAN, touch or overlap only slightly, and that functional can close a real gap."]}}